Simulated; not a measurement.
{"formula": "MgGa2O4", "space_group": "Imma", "property": "point defect", "of": {"defect": "O vacancy", "site": ["O", "8i", 0.2359, 0.25, 0.0003]}, "method": {"name": "r²SCAN supercell at one k-point, searched from several starting structures in PBEsol, corrected for its size, and set against HSE06's band edges", "program": "VASP 6.6.1, with our DFT code for the band edges and the permittivity, and pydefect 0.10.1 for the correction", "known_error": "Seven anion vacancies' levels were 0.6 eV from measured ones on average; formation energies were 0.5 eV off for Schottky and Frenkel pairs, nearly all in halides, and a like calculation of neutral oxygen vacancies was 0.8 eV off."}, "notes": ["The remaining notes are on the crystal's structure and ground state.", "The gap in r²SCAN is typically 20 to 30% too narrow, by our tests."], "caution": "Some of these results are doubtful; see the notes after them.", "structure": {"cell": {"a": 5.814, "b": 5.898, "c": 8.241}, "sites": [["Mg", "4c", 0.25, 0.25, 0.25], ["Ga", "4a", 0, 0, 0], ["Ga", "4e", 0, 0.25, 0.6347], ["O", "8h", 0, 0.009, 0.2375], ["O", "8i", 0.2359, 0.25, 0.0003]], "relaxed_in": "r²SCAN", "starting_structure": "a calculated one from the Materials Project"}, "values": {"host_band_gap_eV": 4.55, "stable_charges": [2, 1, 0], "further_charges_may_be_stable": true, "transition_levels": [{"charges": "+2/+1", "above_valence_band_eV": 2.89, "below_conduction_band_eV": 1.66}, {"charges": "+1/0", "above_valence_band_eV": 2.97, "below_conduction_band_eV": 1.58}], "formation_energy_with_fermi_level_at_valence_band_top_eV": {"+2": -3.99, "+1": -1.1, "0": 1.87}, "formation_energy_with_fermi_level_in_mid_gap_eV": 0.56, "growth_for_these_energies": {"favours_the_defect": "most", "chemical_potentials_from_elements_at_0_K_eV": {"O": -3.59}, "in_equilibrium_with": ["elemental Ga", "solid MgO from the Materials Project"]}, "opposite_growth": {"chemical_potentials_from_elements_at_0_K_eV": {"O": -1.1}, "in_equilibrium_with": ["O₂ gas at 1000 K and 1 bar"], "adds_to_formation_energy_eV": 2.49}, "unpaired_electrons": {"+2": 0, "+1": 1, "0": 0}, "capture_of_a_carrier": {"charge_before": 1, "captures": "hole", "zero_phonon_line_eV": 2.89, "relaxation_energy_eV": 1.4, "mean_phonon_energy_meV": 43, "huang_rhys_factor": 32.7, "classical_barrier_to_nonradiative_capture_eV": 0.39, "emission_peak_if_radiative_eV": 1.48, "emission_width_at_300_K_eV": 0.7}}, "ground_state": {"method": "r²SCAN", "program": "our DFT code", "energy_above_hull_meV_per_atom": 6, "magnetic_order": "none"}, "notes_on_the_results": {"notes": ["Charges from +2 to 0 were calculated, in a supercell of 84 atoms whose images lie 10.1 Å apart. There, at one mean-value k-point, away from Γ, VASP relaxed seven defect structures with PBEsol, and then, with r²SCAN, the best at each charge that the defect held. A relaxation stops, often at its first step in the second functional, once it is predicted to gain under 4 meV more in the first or 8 meV in the second, and that gain is counted. One that runs out of steps may have up to 50 meV left. The size correction (after Kumagai and Oba) uses a static permittivity of 9.1 to 10.5 by axis. Of two sites it is on the one that is lowest at a charge of +2, by 0.15 eV in PBEsol. Its other charges were started only there, and on another site its levels may differ.", "Aligned by the mean electrostatic potential, HSE06's valence-band top lies 0.83 eV below r²SCAN's, and its conduction-band bottom 0.28 eV above r²SCAN's, whose gap is 3.44 eV with the supercell's settings. Unless it is said below, a deep level stays put while those edges move, so its depth changes by that edge's shift.", "At a charge of +2, its 3 nearest Ga (at first 1.90 to 2.01 Å away) move by 0.2 to 0.7 Å outwards, and its nearest Mg (at first 2.06 Å away) moves about 0.15 Å outwards. At a charge of +1, with one unpaired electron and 35% of the atoms' spin on one Ga, its 3 nearest Ga (at first 1.90 to 2.01 Å away) move about 0.15 Å outwards, and its nearest Mg (at first 2.06 Å away) moves about 0.1 Å outwards. At a charge of 0, its 3 nearest Ga (at first 1.90 to 2.01 Å away) move by up to 0.2 Å inwards, and its nearest Mg (at first 2.06 Å away) moves about 0.05 Å outwards.", "At a charge of +1 the defect can capture a hole from the valence-band top, which frees 2.89 eV. The atoms then move, by 5.4 amu^½ Å in mass-weighted distance, and give 1.40 eV to phonons, so the emission peaks at 1.48 eV. Of that relaxation, 0.39 eV is the correction for the cell's size, mostly for the ions' polarisation beyond it. The motion and its forces are only those within the cell. By the forces that set off that motion, the phonons' mean energy is 43 meV, and so the Huang–Rhys factor is 33. That makes the band 0.58 eV wide at half its height in the cold, and 0.70 eV at 300 K. The two states' parabolas cross 0.39 eV up, which is the classical barrier to capture without light. Any error in HSE06's gap passes into these energies. Stiff modes rule the phonons' mean energy, so the Huang–Rhys factor is a lower bound. The hole is taken from its band's edge, though by this method it first traps itself in this crystal, by 0.63 eV, which would lower the zero-phonon line by as much. In our tests in GaN, this method's emission peaks were 0.15 to 0.9 eV too low.", "No run was made at a negative charge, since the search stops where PBEsol shows no level of the defect's own for more electrons, so such a state isn't ruled out.", "O₂ is taken as no richer than at 1000 K and 1 bar, and all else is at 0 K. With the Fermi level less than 1.99 eV above the valence-band top its energy is below zero, so it would form until it had pushed the Fermi level back.", "The charge +1 is stable by only 0.04 eV, which is within this method's error, so it may not be stable at all. HSE06 often makes so wide a gap too narrow, by a few tenths of an eV or, in the widest, by over 2 eV, so levels may lie further from one edge or both than is given, and one just inside the true gap may be missed. The edges' error also passes into the formation energies of charged states, and of those with a shallow or localised carrier.", "The remaining notes are on the crystal's structure and ground state.", "The crystal lies 6 meV per atom above another structure of this formula, one from OQMD in space group P4_122."]}, "run_times": {"this_property": ["Our DFT code, r²SCAN single point (14 atoms, 4×4×4 k-mesh): 5 s on 4 vCPUs (Intel Xeon 6975P-C).", "Our DFT code, HSE06 single point with band energies (14 atoms, 48 k-points, bands at 1 k-point): 23 s on 16 vCPUs (AMD EPYC).", "Our DFT code, r²SCAN single point with band energies (14 atoms, 5×5×5 k-mesh, bands at 4 k-points): 8 s on 4 vCPUs (AMD EPYC).", "Our DFT code, r²SCAN DFPT Γ-point phonons, permittivity and Born charges with their ground state (14 atoms, 4×4×4 k-mesh, further k-points of its own for the field's response): 25 s on 16 vCPUs (AMD EPYC).", "pydefect, finite-size charge corrections, 9 runs: 2 to 3 s each on 4 vCPUs, summing to 19 s.", "Its runs, timed or not, include those on the perfect crystal, and any on an element, but not those behind its hull of competing phases."]}}